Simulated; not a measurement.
{"step": "NH3* + O* → NH2* + OH*", "face": "Rh(211)", "about": "Part of a network of reactions for the thermal atomic layer deposition of Rh on itself. The slab was cut from the crystal at rev-vdW-DF2's lattice (a = 3.811 Å), and is 8.4 Å thick, with its lowest 50% of atoms held. It has (111) terraces three atoms wide, between (100) steps. In rev-vdW-DF2's tests of this slab with Cl, CO and an adatom, a finer k-mesh than the energies' moved an energy of adsorption by up to 0.02 eV (1.3%), a wider cell (where the site was the same) by 0.006 eV (0.4%), and more held layers by 0.03 eV (1.7%), where the percentages are of those energies' mean size. The clean slab has no moment in rev-vdW-DF2, but r²SCAN+rVV10 has a magnetic state that is 2 meV an atom lower, which isn't used.", "method": "Plane-wave PAW DFT in our DFT code. rev-vdW-DF2 made the structures and vibrations, from starts that learned potentials proposed, and r²SCAN+rVV10, optB88-vdW and RPBE are single points on those structures. optB88-vdW is close kin to rev-vdW-DF2, so their agreement shows little, and RPBE has no dispersion, so it binds large fragments too weakly. A star marks what is adsorbed. Each fragment is alone in its cell on a clean face, where a film that grows is crowded and rough. Energies are electronic, with no zero-point energy unless they say so. The slab is Rh72, with its lowest 36 atoms held, in a cell of 1.07 nm² by 25 Å, with a dipole correction. Its k-mesh is 2×2 shifted for structures and 3×3 for energies, which are extrapolated from a Gaussian smearing of 0.2 eV. Each energy had a search for lower electronic states. rev-vdW-DF2's also tested for a magnet, and the other methods have spin only where it found one. Wavenumbers are with the slab held still, so by the reduced mass the stretch of a bond to one of its atoms is too low, by up to about half where that atom is much the lighter. Reactants and products are each at their lowest found, and apart, from runs that aren't among those timed here. Atoms count as bonded within 1.22 times the sum of their covalent radii plus 0.1 Å, and hollows of different stacking aren't told apart.", "search": "The learned potential PET-MAD began 18 scans and 40 guesses with the bonds half made, and refined the lowest, which it also tried at 24 other places. Another learned potential climbed from 32 copies of the lowest tops. DFT tried 3 of the lowest paths, and a lower one may exist. Moves between sites and conformers are taken to be faster than the step. One calculator jumped between all these structures, which is the likely cause of any warning on its trajectory's energy.", "known_errors": ["Against 15 barriers of small molecules on Ru, Rh, Ir and NiAl, derived from measurements (three are those of functionals that match molecular beams, one of them RPBE), the mean absolute error was 0.41 eV (46% of the mean size) in rev-vdW-DF2, 0.50 (55%) in r²SCAN+rVV10, 0.35 (39%) in optB88-vdW and 0.16 (18%) in RPBE. On average rev-vdW-DF2 put the 7 from the gas 0.56 eV (77%) too low, the 5 splittings on the surface 0.29 eV (31%) too low and the 3 recombinations 0.28 eV (22%) too high. In rev-vdW-DF2, 29 differences between them of over 0.2 eV (0.87 on average) were 58% off, and 86% had the right sign. So rev-vdW-DF2 missed our pass mark (0.2 eV and 25%, with differences under 50% off and 85% right in sign). RPBE met it. Trends between faces are barely tested. No measured case had a halogen, a precursor or a large ligand, or was on Mo or a silicide.", "A random 162 steps were searched again on PET-MAD alone, about three times as hard and from another seed. In rev-vdW-DF2 its top was over 0.1 eV lower (about 14% of a typical barrier) in 24, and that much higher in 11. Only 10 of the lower ones were converged saddles that lead to the products, and those were at most 0.5 eV lower.", "As a test of the program alone, VASP made r²SCAN+rVV10 single points on the same structures for 1099 steps of smaller fragments without spin. Its barriers differed from our DFT code's by a mean 0.004 eV (0.6% of their mean size), and by at most 0.03."], "outcome": "The top is a saddle that was converged on DFT's forces, with a negative curvature along its mode. DFT relaxations from its two sides gave the structures before and after it. Those could stop at 0.05 eV/Å, so either may be a shelf and no true minimum.", "top_above_the_reactants_eV": {"rev-vdW-DF2": 0.75, "r²SCAN+rVV10": 0.7, "optB88-vdW": 0.73, "RPBE": 0.86, "range": "0.16 eV, 21% of their mean size (0.05 eV without RPBE)"}, "reaction_energy_eV": {"rev-vdW-DF2": -0.46, "r²SCAN+rVV10": -0.56, "optB88-vdW": -0.45, "RPBE": -0.38, "range": "0.18 eV, 39% of their mean size (0.11 eV without RPBE)", "signs": "agree"}, "rates": {"about": "By transition-state theory, at kT/h over the highest in free energy of the top and the two sides, with no tunnelling, diffusion or count of equivalent paths. Where two fragments meet, a constant is per site, and is to be multiplied by both coverages. The adsorbate's atoms vibrate harmonically on a rigid slab, with imaginary modes and those under 50 cm⁻¹ raised to that, which understates the entropy of what is loosely bound.", "°C": [200, 300, 400], "forward": {"rev-vdW-DF2_zero_point_change_to_the_top_eV": -0.08, "rev-vdW-DF2_prefactor_over_the_top_at_300_°C_per_s": "7.0e+11", "log10_rate_constant_per_s": {"rev-vdW-DF2": [4.7, 6.0, 6.9], "r²SCAN+rVV10": [5.2, 6.4, 7.2], "optB88-vdW": [4.9, 6.1, 7.0], "RPBE": [3.6, 5.0, 6.1], "range": [1.6, 1.4, 1.1], "range_without_RPBE": [0.5, 0.4, 0.3]}}, "backward": {"rev-vdW-DF2_zero_point_change_to_the_top_eV": -0.06, "rev-vdW-DF2_prefactor_over_the_top_at_300_°C_per_s": "1.0e+13", "log10_rate_constant_per_s": {"rev-vdW-DF2": [0.7, 2.9, 4.4], "r²SCAN+rVV10": [0.1, 2.4, 4.0], "optB88-vdW": [1.0, 3.1, 4.6], "RPBE": [0.4, 2.6, 4.2], "range": [0.9, 0.7, 0.6], "range_without_RPBE": [0.9, 0.7, 0.6]}}}, "in_rev-vdW-DF2": {"apart": {"NH3*": "N to 1 Rh", "O*": "O to 2 Rh", "NH2*": "N to 2 Rh", "OH*": "O to 2 Rh"}, "along_the_path": {"before": {"eV_against_the_top_on_the_structures_mesh": -0.83, "parting_N1–H2_Å": 1.04, "forming_H2–O5_Å": 1.97, "bonded": "N to 1 Rh; O to 2 Rh"}, "top": {"eV_against_the_top_on_the_structures_mesh": 0.0, "parting_N1–H2_Å": 2.42, "forming_H2–O5_Å": 0.99, "bonded": "N to 1 Rh; O to 2 Rh"}, "after": {"eV_against_the_top_on_the_structures_mesh": -0.56, "parting_N1–H2_Å": 3.74, "forming_H2–O5_Å": 0.98, "bonded": "N to 2 Rh; O to 2 Rh"}}, "at_the_top": {"bonds_to_the_slab_Å": {"N1–Rh(s)": [1.97], "O5–Rh(s)": [2.06, 2.07]}, "own_bonds_Å": {"N1–H3": 1.02, "N1–H4": 1.02, "H2–O5": 0.99}, "bader_charge_e": -0.7, "bader_charges_e": {"N1": -1.0, "H2": 0.56, "H3": 0.36, "H4": 0.36, "O5": -0.98}, "work_function_eV": {"clean": 5.15, "with_it": 4.96}, "d_band_centre_of_the_bonded_atoms_when_clean_eV": -1.68, "largest_move_of_a_slab_atom_Å": 0.11, "wavenumbers_cm-1": "188i 86 112 280 296 337 421 500 690 756 822 1450 3359 3399 3477", "structure_Å": "N1 0.00 0.00 1.32; H2 -1.76 -1.67 1.40; H3 0.62 -0.72 1.69; H4 -0.21 0.71 2.02; O5 -2.38 -2.44 1.42; Rh(s) -0.07 0.41 -0.61; Rh(s) -1.77 -3.86 0.06; Rh(s) -3.89 -2.13 0.05"}}, "notes_on_the_results": {"doubts": ["The minimum just before the top, with the reactants side by side, lies 0.11 eV below them apart, so the barrier from there is that much higher."]}, "run_times": ["a search for a fragment's poses with the learned potential PET-MAD (76 atoms): 84 s on 16 vCPUs (Intel Xeon).", "a search for a step's saddles with the learned potential PET-MAD (77 atoms): 1,173 s on 16 vCPUs (AMD EPYC).", "rev-vdW-DF2 search for a saddle and its ends in our DFT code, with the learned potential PET-MAD choosing the steps, 2 runs (77 atoms): 562 to 750 s each on 16 vCPUs (AMD EPYC).", "rev-vdW-DF2 relaxation of a slab in our DFT code (72 atoms): 34 s on 16 vCPUs (AMD EPYC).", "rev-vdW-DF2 single point on a slab in our DFT code, with a search for lower electronic states, 3 runs (72 to 77 atoms): 25 to 363 s each on 16 vCPUs (AMD EPYC).", "r²SCAN+rVV10 single point on a slab in our DFT code, with a search for lower electronic states, 2 runs (72 to 77 atoms): 122 to 154 s each on 16 vCPUs (AMD EPYC).", "optB88-vdW single point on a slab in our DFT code, with a search for lower electronic states, 2 runs (72 to 77 atoms): 38 to 83 s each on 16 vCPUs (AMD EPYC, Intel Xeon).", "RPBE single point on a slab in our DFT code, with a search for lower electronic states, 2 runs (72 to 77 atoms): 29 to 44 s each on 16 vCPUs (AMD EPYC).", "searches for saddles and their ends with a learned potential, and not DFT (77 atoms): 35 s on one shared H100.", "rev-vdW-DF2 force constants of an adsorbate by finite differences in our DFT code (77 atoms): 624 s on 16 vCPUs (AMD EPYC)."]}